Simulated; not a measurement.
{"formula": "LaMgIn5", "space_group": "P4/mmm", "property": "Bader charges", "method": {"name": "r²SCAN, with Bader's analysis of the density", "program": "our DFT code", "known_error": "In our tests on over 100 crystals, our DFT code's and VASP's mean charges of an element differed by 0.01 e in the median, and by about 0.3 e at most, in perchlorates, where our DFT code's match a calculation with all the electrons."}, "notes": ["Sites are numbered by element in the order of the structure's list, and are given only where an element's atoms differ by 0.05 e or more.", "A Bader charge is not an oxidation state: in a salt it's usually smaller, and in an alloy it also counts how the atoms share the space.", "Our own script averages the atoms' charges, and gives any maximum of the density on a bond between two like atoms of a non-metal or metalloid to those atoms.", "Electrons between the atoms, as in an electride, count as an atom's unless the density has a maximum there."], "structure": {"cell": {"a": 4.969, "c": 7.638}, "sites": [["La", "1a", 0, 0, 0], ["Mg", "1b", 0, 0, 0.5], ["In", "1c", 0.5, 0.5, 0], ["In", "4i", 0, 0.5, 0.2938]], "relaxed_in": "r²SCAN", "starting_structure": "a calculated one from the Alexandria database"}, "values": {"mean_charges_e": {"La": 1.26, "Mg": 1.5, "In": -0.55}, "charges_of_unlike_sites_e": {"In1": -0.31, "In2": -0.61}, "mean_basin_volumes_Å3": {"La": 24.0, "Mg": 6.8, "In": 31.6}}, "ground_state": {"method": "r²SCAN", "program": "our DFT code", "energy_above_hull_meV_per_atom": 33, "magnetic_order": "none"}, "run_times": {"this_property": ["Our DFT code, r²SCAN single point with Bader charges (7 atoms, 490 k-points): 16 s on 4 vCPUs (AMD EPYC)."]}}